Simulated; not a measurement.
{"formula": "Rb2SrCd2Te4", "space_group": "C2/m", "property": "effective masses", "method": {"name": "r²SCAN+rVV10 without spin–orbit coupling or phonons, as the bare bands' conductivity masses, averaged over each edge's carriers at 300 K", "program": "The DFT code and BoltzTraP2 26.3.1", "known_error": "In our tests against HSE06 with spin–orbit coupling, r²SCAN's mean masses were 8% off for the electrons of 12 semiconductors and 13% off for the holes of nine, which were mostly too light."}, "notes": ["A carrier's mass is the harmonic mean over directions.", "The distance to the next band is the least at one k-point, among the states within 0.1 eV of the edge.", "Spin–orbit coupling on its heavy atoms can change the masses markedly.", "Coordinates of k are in the reciprocal axes of the conventional cell.", "The remaining notes are on the crystal's structure and ground state.", "The gap in r²SCAN+rVV10 is typically 20 to 30% too narrow, by our tests.", "With spin–orbit coupling a gap in r²SCAN+rVV10 is usually too narrow, so it needn't be nearer the real one than the gap without."], "structure": {"cell": {"a": 17.48, "b": 4.637, "c": 8.754, "beta": 109.58}, "sites": [["Rb", "4i", 0.1247, 0, 0.5522], ["Sr", "2a", 0, 0, 0], ["Cd", "4i", 0.329, 0, 0.0207], ["Te", "4i", 0.2081, 0, 0.1901], ["Te", "4i", 0.4823, 0, 0.2517]], "relaxed_in": "r²SCAN+rVV10", "starting_structure": "a calculated one from the Alexandria database"}, "values": {"electron_mass_mₑ": 0.32, "electron_masses_by_direction_mₑ": {"along b": 0.19, "at 27° from [101]": 0.36, "at 12° from [10−1]": 0.69}, "electron_density_of_states_mass_mₑ": 0.34, "effective_density_of_conduction_states_at_300_K_per_cm3": 4.9e+18, "conduction_bottom_at": "Γ", "distance_to_the_next_conduction_band_eV": 0.14, "hole_mass_mₑ": 0.85, "hole_masses_by_direction_mₑ": {"at 3° from c": 0.37, "along b": 1.6, "at 3° from the normal to the bc plane": 5.7}, "hole_density_of_states_mass_mₑ": 2.3, "effective_density_of_valence_states_at_300_K_per_cm3": 8.5e+19, "valence_top_at": "near k = (0, 0.11, 0)", "distance_to_the_next_valence_band_eV": 0.04}, "ground_state": {"method": "r²SCAN+rVV10", "program": "dft", "energy_above_hull_meV_per_atom": 0, "magnetic_order": "none"}, "run_times": {"this_property": ["r²SCAN+rVV10 single point with band energies, 6 runs (9 atoms, 36 k-points): from 5 s (bands at 50 k-points) to 26 s (bands at 258 k-points) on 16 vCPUs, summing to 77 s.", "BoltzTraP2, band interpolation and Boltzmann transport (9 atoms, 5 bands, 788 irreducible k-points): 25 s on 4 vCPUs (Intel Xeon).", "Together these used 22 vCPU-minutes."]}}